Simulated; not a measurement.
{"series": "Reduction of M(VI) with 1 × fluoride, at a net charge of −1, to M(V), with no proton", "what_changes": "the element M", "about": "These values are gathered from the members' own records, and the series may have further members that aren't given here. A pair of members is compared in the methods that have both. The methods disagree on it if two put it in opposite orders, each by more than any stated margin, and it's otherwise too close to tell if one is within that margin. Signs are counted likewise. A percentage is null where the mean size is within the margin. Agreement between methods doesn't show that they're right.", "quantities": [{"quantity": "standard potential against the hydrogen electrode, in V, with 12 outer waters", "methods_and_checks": ["Single points in def2-TZVPD and SMD water, with any CCSD(T) in a local approximation (DLPNO) and near its basis limit, on B3LYP-D4's structures and vibrations of the lowest forms that a learned potential proposed, at 25 °C. Any CCSD(T) has ωB97M-V's outer waters. All methods share their arrangements, which scatter by about 6 kJ/mol a solute, so small differences between members may be chance. Against 76 potentials that were measured, or follow from measured constants, ωB97M-V's values with 12 outer waters were 0.20 V off on average (34% of their mean size), with a mean error of +0.12. The other methods' average misses were: PBE0-D3(BJ) 0.19, r²SCAN-D4 0.31, CCSD(T) 0.08 (on 12). Between like-charged cases that differ only in the ion or the ligand, the 104 changes were off by 35% of their measured mean size, and 96% of the 83 of 0.2 V or more had the right sign. Within one oxidation state, the 46 changes were off by 14% of their measured mean size, and 100% of the 35 of 0.2 V or more had the right sign. The check of ωB97M-V, whose marks were 0.3 V, 50% and 85%, was passed."], "members": [{"member": "Mo", "note": "[MoO₃F(H₂O)₂]⁻ + e⁻ ⇌ [MoOF(OH)₄]²⁻.", "ωB97M-V": -0.32, "PBE0-D3(BJ)": -0.42, "r²SCAN-D4": -0.74}, {"member": "W", "note": "[WO₂F(OH)₂(H₂O)]⁻ + e⁻ ⇌ [WOF(OH)₄]²⁻.", "ωB97M-V": -0.97, "PBE0-D3(BJ)": -1.08, "r²SCAN-D4": -1.36}], "agreement": {"margin": 0.05, "all methods": {"on_each_member's_sign": {"agree": 2, "disagree": 0}, "on_each_pair's_order": {"agree": 1, "disagree": 0}}, "PBE0-D3(BJ) against ωB97M-V": {"on_each_member's_sign": {"agree": 2, "disagree": 0}, "on_each_pair's_order": {"agree": 1, "disagree": 0}, "mean_difference": -0.105, "mean_absolute_difference_as_percent_of_the_mean_size": 16.3, "mean_absolute_difference_in_changes_between_members_as_percent_of_their_mean_size": 1.5}, "r²SCAN-D4 against ωB97M-V": {"on_each_member's_sign": {"agree": 2, "disagree": 0}, "on_each_pair's_order": {"agree": 1, "disagree": 0}, "mean_difference": -0.405, "mean_absolute_difference_as_percent_of_the_mean_size": 62.8, "mean_absolute_difference_in_changes_between_members_as_percent_of_their_mean_size": 4.6}}}, {"quantity": "standard potential against the hydrogen electrode, in V, with no outer waters", "methods_and_checks": ["Single points in def2-TZVPD and SMD water, with any CCSD(T) in a local approximation (DLPNO) and near its basis limit, on B3LYP-D4's structures and vibrations of the lowest forms that a learned potential proposed, at 25 °C. Each species' form was chosen by ωB97M-V, allowing for outer waters, and so needn't be its lowest without them, or in another method. Against 76 potentials that were measured, or follow from measured constants, ωB97M-V's values with no outer waters were 0.47 V off on average (83% of their mean size), with a mean error of +0.43. The other methods' average misses were: PBE0-D3(BJ) 0.36, r²SCAN-D4 0.27, LC-ωPBE-D3(BJ) 0.44, CCSD(T) 0.29 (on 12). Between like-charged cases that differ only in the ion or the ligand, the 104 changes were off by 29% of their measured mean size, and 99% of the 83 of 0.2 V or more had the right sign. Within one oxidation state, the 46 changes were off by 18% of their measured mean size, and 100% of the 35 of 0.2 V or more had the right sign. The check of ωB97M-V, whose marks were 0.3 V, 50% and 85%, was missed."], "members": [{"member": "Mo", "note": "[MoO₃F(H₂O)]⁻ + H₂O + e⁻ ⇌ [MoOF(OH)₄]²⁻.", "ωB97M-V": -0.75, "PBE0-D3(BJ)": -1.15, "r²SCAN-D4": -1.35, "LC-ωPBE-D3(BJ)": -0.86}, {"member": "W", "note": "[WO₂F(OH)₂(H₂O)]⁻ + e⁻ ⇌ [WOF(OH)₄]²⁻.", "ωB97M-V": -1.15, "PBE0-D3(BJ)": -1.44, "r²SCAN-D4": -1.66, "LC-ωPBE-D3(BJ)": -1.23}], "agreement": {"margin": 0.05, "all methods": {"on_each_member's_sign": {"agree": 2, "disagree": 0}, "on_each_pair's_order": {"agree": 1, "disagree": 0}}, "PBE0-D3(BJ) against ωB97M-V": {"on_each_member's_sign": {"agree": 2, "disagree": 0}, "on_each_pair's_order": {"agree": 1, "disagree": 0}, "mean_difference": -0.345, "mean_absolute_difference_as_percent_of_the_mean_size": 36.3, "mean_absolute_difference_in_changes_between_members_as_percent_of_their_mean_size": 27.5}, "r²SCAN-D4 against ωB97M-V": {"on_each_member's_sign": {"agree": 2, "disagree": 0}, "on_each_pair's_order": {"agree": 1, "disagree": 0}, "mean_difference": -0.555, "mean_absolute_difference_as_percent_of_the_mean_size": 58.4, "mean_absolute_difference_in_changes_between_members_as_percent_of_their_mean_size": 22.5}, "LC-ωPBE-D3(BJ) against ωB97M-V": {"on_each_member's_sign": {"agree": 2, "disagree": 0}, "on_each_pair's_order": {"agree": 1, "disagree": 0}, "mean_difference": -0.095, "mean_absolute_difference_as_percent_of_the_mean_size": 10.0, "mean_absolute_difference_in_changes_between_members_as_percent_of_their_mean_size": 7.5}}}]}